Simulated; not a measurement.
{"formula": "ScPdAs", "space_group": "P2_1/m", "property": "electric field gradients and quadrupole couplings", "method": {"name": "r²SCAN", "program": "dft", "known_error": "In our tests on 74 crystals, 83 quadrupole couplings of various elements lay typically 10% from the measured ones, and within 25% four times in five, though small ones can be far off."}, "notes": ["The gradients are for atoms at rest. Vzz is the tensor's principal value of largest size. A coupling is the size of eQVzz/h, for the isotope's tabulated quadrupole moment Q (Stone, IAEA, INDC(NDS)-0833, 2021). A site's number counts its element's sites in the structure's order."], "caution": "Some of these results are doubtful; see the notes after them.", "values": {"sites": {"Sc1": {"Vzz_1e21_V_per_m2": 0.62, "asymmetry": 0.1, "isotope": "45Sc", "quadrupole_coupling_size_MHz": 3.31, "highest_NQR_line_MHz": 0.709}, "Sc2": {"Vzz_1e21_V_per_m2": -0.68, "asymmetry": 0.74, "isotope": "45Sc", "quadrupole_coupling_size_MHz": 3.64, "highest_NQR_line_MHz": 0.734}, "Sc3": {"Vzz_1e21_V_per_m2": -1.01, "asymmetry": 0.24, "isotope": "45Sc", "quadrupole_coupling_size_MHz": 5.35, "highest_NQR_line_MHz": 1.14}, "Pd1": {"Vzz_1e21_V_per_m2": null}, "Pd2": {"Vzz_1e21_V_per_m2": null}, "Pd3": {"Vzz_1e21_V_per_m2": null}, "As1": {"Vzz_1e21_V_per_m2": 9.33, "asymmetry": 0.3, "Vzz_axis": "at 21° to its shortest bond (to Pd)", "isotope": "75As", "quadrupole_coupling_size_MHz": 70.2, "highest_NQR_line_MHz": 35.6}, "As2": {"Vzz_1e21_V_per_m2": -7.13, "asymmetry": 0.2, "Vzz_axis": "along b", "isotope": "75As", "quadrupole_coupling_size_MHz": 53.6, "highest_NQR_line_MHz": 27.0}, "As3": {"Vzz_1e21_V_per_m2": 8.28, "asymmetry": 0.79, "Vzz_axis": "towards a neighbouring Pd", "isotope": "75As", "quadrupole_coupling_size_MHz": 62.3, "highest_NQR_line_MHz": 34.2}}}, "structure": {"cell": {"a": 6.748, "b": 3.917, "c": 11.634, "beta": 90.33}, "sites": [["Sc", "2e", 0.0405, 0.25, 0.1224], ["Sc", "2e", 0.1689, 0.25, 0.4196], ["Sc", "2e", 0.5453, 0.25, 0.2094], ["Pd", "2e", 0.1177, 0.25, 0.7101], ["Pd", "2e", 0.4977, 0.25, 0.5911], ["Pd", "2e", 0.6382, 0.25, 0.9565], ["As", "2e", 0.2399, 0.25, 0.9169], ["As", "2e", 0.7502, 0.25, 0.7501], ["As", "2e", 0.763, 0.25, 0.4176]], "relaxed_in": "r²SCAN", "starting_structure": "a calculated one from the Alexandria database"}, "ground_state": {"method": "r²SCAN", "program": "dft", "energy_above_hull_meV_per_atom": 0, "magnetic_order": "none"}, "notes_on_the_results": {"notes": ["In 10²¹ V/m², Vzz comes out as −1.39 (asymmetry 0.63) at Pd1, −0.71 (asymmetry 0.87) at Pd2 and +1.68 (asymmetry 0.55) at Pd3. That isn't given as a value, since it's what is left of large parts that cancel, on which our codes have disagreed.", "By Löwdin's projections, As1's p orbital along the axis of Vzz holds 1.29 electrons, and the two across it 1.38 each on average; As2's p orbital along the axis of Vzz holds 1.40 electrons, and the two across it 1.32 each on average; As3's p orbital along the axis of Vzz holds 1.29 electrons, and the two across it 1.36 each on average. These counts move charge from anions to cations, so they compare only between sites with like neighbours, and to about 0.03 electron. In our tests an imbalance of under 0.2 electron followed the gradient poorly.", "At Sc1, Sc2 and Sc3, a coarser mesh of k-points may change the gradient by up to a quarter, or by 0.04 × 10²¹ V/m² where it is small.", "Where the asymmetry is near 1, Vzz's sign and axis say little."]}, "run_times": {"this_property": ["r²SCAN single point with electric field gradients, 2 runs (18 atoms): 25 s (270 k-points) and 50 s (616 k-points) on 16 vCPUs (Intel Xeon).", "r²SCAN single point (18 atoms, 270 k-points): 65 s on 16 vCPUs (Intel Xeon).", "Together these used 37 vCPU-minutes."]}}